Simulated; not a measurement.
{"step": "CH2NC(CH3)NC* → CHNC(CH3)NC* + H*", "face": "Ru(10-15)", "about": "Part of a network of reactions for the thermal atomic layer deposition of Ru on itself. The slab was cut from the crystal at rev-vdW-DF2's lattice (a = 2.711, c = 4.276 Å), and is 7.2 Å thick, with its lowest 50% of atoms held. It has narrow (0001) terraces, between steps of both close-packed sorts. In rev-vdW-DF2's tests of this slab with Cl, CO and an adatom, a finer k-mesh than the energies' moved an energy of adsorption by up to 0.01 eV (0.6%), a wider cell (where the site was the same) by 0.01 eV (0.6%), and more held layers by 0.13 eV (7.0%), where the percentages are of those energies' mean size.", "method": "Plane-wave PAW DFT in our DFT code. rev-vdW-DF2 made the structures and vibrations, from starts that learned potentials proposed, and r²SCAN+rVV10, optB88-vdW and RPBE are single points on those structures. optB88-vdW is close kin to rev-vdW-DF2, so their agreement shows little, and RPBE has no dispersion, so it binds large fragments too weakly. A star marks what is adsorbed. Each fragment is alone in its cell on a clean face, where a film that grows is crowded and rough. Energies are electronic, with no zero-point energy unless they say so. The slab is Ru80, with its lowest 40 atoms held, in a cell of 1.35 nm² by 25 Å, with a dipole correction. Its k-mesh is 2×2 shifted for structures and 3×3 for energies, which are extrapolated from a Gaussian smearing of 0.2 eV. Each energy had a search for lower electronic states. rev-vdW-DF2's also tested for a magnet, and the other methods have spin only where it found one. Wavenumbers are with the slab held still, so by the reduced mass the stretch of a bond to one of its atoms is too low, by up to about half where that atom is much the lighter. Reactants and products are each at their lowest found, and apart, from runs that aren't among those timed here. Atoms count as bonded within 1.22 times the sum of their covalent radii plus 0.1 Å, and hollows of different stacking aren't told apart.", "search": "The learned potential PET-MAD began 18 scans and 40 guesses with the bonds half made, and refined the lowest, which it also tried at 24 other places. Another learned potential climbed from 32 copies of the lowest tops. DFT tried 4 of the lowest paths, and a lower one may exist. Moves between sites and conformers are taken to be faster than the step. One calculator jumped between all these structures, which is the likely cause of any warning on its trajectory's energy.", "known_errors": ["Against 15 barriers of small molecules on Ru, Rh, Ir and NiAl, derived from measurements (three are those of functionals that match molecular beams, one of them RPBE), the mean absolute error was 0.41 eV (46% of the mean size) in rev-vdW-DF2, 0.50 (55%) in r²SCAN+rVV10, 0.35 (39%) in optB88-vdW and 0.16 (18%) in RPBE. On average rev-vdW-DF2 put the 7 from the gas 0.56 eV (77%) too low, the 5 splittings on the surface 0.29 eV (31%) too low and the 3 recombinations 0.28 eV (22%) too high. In rev-vdW-DF2, 29 differences between them of over 0.2 eV (0.87 on average) were 58% off, and 86% had the right sign. So rev-vdW-DF2 missed our pass mark (0.2 eV and 25%, with differences under 50% off and 85% right in sign). RPBE met it. Trends between faces are barely tested. No measured case had a halogen, a precursor or a large ligand, or was on Mo or a silicide.", "A random 162 steps were searched again on PET-MAD alone, about three times as hard and from another seed. In rev-vdW-DF2 its top was over 0.1 eV lower (about 14% of a typical barrier) in 24, and that much higher in 11. Only 10 of the lower ones were converged saddles that lead to the products, and those were at most 0.5 eV lower.", "As a test of the program alone, VASP made r²SCAN+rVV10 single points on the same structures for 1099 steps of smaller fragments without spin. Its barriers differed from our DFT code's by a mean 0.004 eV (0.6% of their mean size), and by at most 0.03."], "outcome": "The top is a saddle that was converged on DFT's forces, with a negative curvature along its mode. DFT relaxations from its two sides gave the structures before and after it. Those could stop at 0.05 eV/Å, so either may be a shelf and no true minimum.", "top_above_the_reactants_eV": {"rev-vdW-DF2": 0.61, "r²SCAN+rVV10": 0.62, "optB88-vdW": 0.7, "RPBE": 0.5, "range": "0.20 eV, 33% of their mean size (0.09 eV without RPBE)"}, "reaction_energy_eV": {"rev-vdW-DF2": -0.2, "r²SCAN+rVV10": -0.29, "optB88-vdW": -0.07, "RPBE": 0.03, "range": "0.32 eV, 217% of their mean size (0.22 eV without RPBE)", "signs": "too near zero to tell"}, "rates": {"about": "By transition-state theory, at kT/h over the highest in free energy of the top and the two sides, with no tunnelling, diffusion or count of equivalent paths. Where two fragments meet, a constant is per site, and is to be multiplied by both coverages. The adsorbate's atoms vibrate harmonically on a rigid slab, with imaginary modes and those under 50 cm⁻¹ raised to that, which understates the entropy of what is loosely bound.", "°C": [200, 300, 400], "forward": {"rev-vdW-DF2_zero_point_change_to_the_top_eV": -0.15, "rev-vdW-DF2_prefactor_over_the_top_at_300_°C_per_s": "2.0e+13", "log10_rate_constant_per_s": {"rev-vdW-DF2": [8.3, 9.2, 9.9], "r²SCAN+rVV10": [8.2, 9.2, 9.9], "optB88-vdW": [7.3, 8.4, 9.2], "RPBE": [9.5, 10.2, 10.7], "range": [2.2, 1.8, 1.5], "range_without_RPBE": [1.0, 0.8, 0.7]}}, "backward": {"rev-vdW-DF2_zero_point_change_to_the_top_eV": -0.01, "rev-vdW-DF2_prefactor_over_the_top_at_300_°C_per_s": "5.4e+13", "log10_rate_constant_per_s": {"rev-vdW-DF2": [5.1, 6.7, 7.8], "r²SCAN+rVV10": [4.2, 5.9, 7.1], "optB88-vdW": [5.6, 7.1, 8.1], "RPBE": [8.7, 9.7, 10.3], "range": [4.5, 3.8, 3.2], "range_without_RPBE": [1.4, 1.2, 1.0]}}}, "in_rev-vdW-DF2": {"apart": {"CH2NC(CH3)NC*": "C to 4 Ru; N to 1 Ru (×2); C to 1 Ru", "CHNC(CH3)NC*": "C to 3 Ru; N to 1 Ru; C to 1 Ru; N to 2 Ru; C to 2 Ru", "H*": "H to 2 Ru"}, "along_the_path": {"before": {"eV_against_the_top_on_the_structures_mesh": -0.24, "parting_C9–H11_Å": 1.16, "bonded": "C to 4 Ru; N to 1 Ru; C to 2 Ru; H to 1 Ru"}, "top": {"eV_against_the_top_on_the_structures_mesh": 0.0, "parting_C9–H11_Å": 1.58, "bonded": "C to 4 Ru; N to 1 Ru; C to 2 Ru; H to 1 Ru"}, "after": {"eV_against_the_top_on_the_structures_mesh": -0.67, "parting_C9–H11_Å": 2.82, "bonded": "C to 4 Ru; N to 1 Ru; C to 2 Ru; H to 2 Ru"}}, "at_the_top": {"bonds_to_the_slab_Å": {"C1–Ru(s)": [2.15, 2.15, 2.23, 2.24], "N8–Ru(s)": [2.02], "C9–Ru(s)": [2.17, 2.21], "H11–Ru(s)": [1.69]}, "own_bonds_Å": {"C1–N2": 1.33, "N2–C3": 1.33, "C3–C4": 1.5, "C3–N8": 1.35, "N8–C9": 1.4}, "bader_charge_e": -1.05, "bader_charges_e": {"C1": 0.05, "N2": -1.22, "C3": 1.04, "C4": 0.03, "N8": -1.13, "C9": 0.13}, "work_function_eV": {"clean": 4.87, "with_it": 4.42}, "d_band_centre_of_the_bonded_atoms_when_clean_eV": -1.42, "largest_move_of_a_slab_atom_Å": 0.06, "wavenumbers_cm-1": "839i 51 135 151 189 214 229 270 327 363 395 489 535 587 611 641 817 896 976 1010 1108 1174 1236 1304 1355 1417 1429 1446 1754 2937 2943 2990 3065", "structure_Å": "C1 0.00 0.00 0.21; N2 -0.36 -0.09 1.48; C3 -1.57 -0.25 2.00; C4 -1.73 -0.35 3.49; H5 -2.17 -1.33 3.77; H6 -2.41 0.43 3.87; H7 -0.76 -0.25 3.97; N8 -2.65 -0.32 1.20; C9 -4.01 -0.44 1.51; H10 -4.28 -0.65 2.56; H11 -4.52 1.05 1.62; Ru(s) -0.75 1.29 -1.46; Ru(s) -0.46 -1.40 -1.47; Ru(s) 1.47 1.53 -0.13; Ru(s) 1.77 -1.17 -0.13; Ru(s) -2.83 -0.28 -0.81; Ru(s) -5.09 0.82 0.05; Ru(s) -4.77 -1.84 0.05"}}, "run_times": ["a search for a fragment's poses with the learned potential PET-MAD (91 atoms): 733 s on 16 vCPUs (AMD EPYC).", "a search for a step's saddles with the learned potential PET-MAD (91 atoms): 402 s on 16 vCPUs (AMD EPYC).", "rev-vdW-DF2 search for a saddle and its ends in our DFT code, with the learned potential PET-MAD choosing the steps, 2 runs (91 atoms): 1,167 to 1,618 s each on 16 vCPUs (AMD EPYC, Intel Xeon).", "rev-vdW-DF2 relaxation of a slab in our DFT code (80 atoms): 45 s on 16 vCPUs (AMD EPYC).", "rev-vdW-DF2 single point on a slab in our DFT code, with a search for lower electronic states, 3 runs (80 to 91 atoms): 31 to 438 s each on 16 vCPUs (AMD EPYC).", "r²SCAN+rVV10 single point on a slab in our DFT code, with a search for lower electronic states, 2 runs (80 to 91 atoms): 170 to 368 s each on 16 vCPUs (AMD EPYC, Intel Xeon).", "optB88-vdW single point on a slab in our DFT code, with a search for lower electronic states, 2 runs (80 to 91 atoms): 45 to 63 s each on 16 vCPUs (AMD EPYC).", "RPBE single point on a slab in our DFT code, with a search for lower electronic states, 2 runs (80 to 91 atoms): 39 to 129 s each on 16 vCPUs (AMD EPYC).", "searches for saddles and their ends with a learned potential, and not DFT (91 atoms): 32 s on one shared H100.", "rev-vdW-DF2 force constants of an adsorbate by finite differences in our DFT code, 2 runs (91 atoms): 960 to 1,437 s each on 16 vCPUs (AMD EPYC, Intel Xeon)."]}